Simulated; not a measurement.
{"formula": "C11H13N2O5PZn", "space_group": "P2_1", "property": "orbital make-up of the electronic states", "method": {"name": "r²SCAN+rVV10, with Löwdin's projections of the states", "program": "our DFT code", "known_error": "In our tests on 61 crystals, our DFT code and VASP agreed within 0.05 eV on a centre and 1 point on a share nine times in ten, but another choice of orbitals often changes a share by 10 to 60% of itself, and typically moves a centre by 0.1 eV, or by 0.3 for an early metal's d and 0.7 for a metal's p."}, "notes": ["Our DFT code projects the states on free atoms' orbitals, made orthogonal by Löwdin's method, and our own script averages over energy, so counts and shares are approximate.", "A shell's centre is the mean energy of the middle 80% of its filled states, over all its element's atoms, and its marks are the means around their 10% and 90% points. Its count includes its share of the bonds, so a formally empty shell has one too.", "In our tests against measurement (in arXiv:1505.05245 and arXiv:2007.11150), r²SCAN put the d states of Zn and Cd 1.6 to 3.2 eV too high.", "Energies are from the valence-band top, and states are counted down to −12 eV, or −17 for Zn 3d. A shell may have gaps between its marks, so its centre is a mean and needn't be a level. Weight in a distant band can pull a mark far out, and the centre too.", "The shares of the highest filled and the lowest empty state are means over any states that are degenerate with them. Those within 0.3 eV can differ, since a flatter band nearby can outweigh that state.", "The rest of the states lies in shells that aren't named, such as most elements' outer s, or in no orbital, as between the atoms. Most metals' empty p shells aren't projected on, so their neighbours' counts and shares take in part of that weight.", "The remaining notes are on the crystal's structure and ground state.", "The gap in r²SCAN+rVV10 is typically 20 to 30% too narrow, by our tests."], "caution": "Some of these results are doubtful; see the notes after them.", "structure": {"cell": {"a": 9.142, "b": 5.114, "c": 13.678, "beta": 99.61}, "sites": [["N", "2a", 0.0461, 0, 0.396], ["N", "2a", 0.2171, 0.5588, 0.0679], ["H", "2a", 0.0249, 0.3552, 0.5931], ["H", "2a", 0.0321, 0.5714, 0.7578], ["H", "2a", 0.1128, 0.2406, 0.1226], ["H", "2a", 0.1447, 0.8862, 0.6014], ["H", "2a", 0.1734, 0.4991, -0.0033], ["H", "2a", 0.1846, 0.7053, 0.2635], ["H", "2a", 0.22, 0.7595, 0.0696], ["H", "2a", 0.32, 0.4749, 0.2476], ["H", "2a", 0.3252, 0.4949, 0.0853], ["H", "2a", 0.3424, 0.1543, 0.6993], ["H", "2a", 0.3835, 0.625, 0.4452], ["H", "2a", 0.4572, 0.524, 0.6217], ["H", "2a", 0.4613, 0.0004, 0.221], ["Zn", "2a", 0.3309, 0.0889, 0.9096], ["C", "2a", 0.0264, 0.0819, 0.886], ["C", "2a", 0.0458, 0.127, 0.3072], ["C", "2a", 0.1248, 0.4497, 0.1376], ["C", "2a", 0.1511, 0.11, 0.4674], ["C", "2a", 0.1512, 0.3213, 0.3193], ["C", "2a", 0.1943, 0.0477, 0.5674], ["C", "2a", 0.2, 0.4994, 0.2445], ["C", "2a", 0.2189, 0.3159, 0.4215], ["C", "2a", 0.3054, 0.1997, 0.6217], ["C", "2a", 0.3303, 0.4653, 0.478], ["C", "2a", 0.3716, 0.407, 0.5776], ["P", "2a", 0.504, 0.5927, 0.869], ["O", "2a", 0.032, 0.3074, 0.9201], ["O", "2a", 0.1353, 0.9476, 0.8666], ["O", "2a", 0.3575, 0.0345, 0.0543], ["O", "2a", 0.3646, 0.4557, 0.8892], ["O", "2a", 0.4813, 0.8889, 0.8571]], "relaxed_in": "r²SCAN+rVV10", "starting_structure": "a measured one from the Crystallography Open Database"}, "values": {"filled_shells": {"N 2p": {"electrons_per_atom": 3.6, "centre_eV": -7.47, "lower_mark_eV": -10.2, "upper_mark_eV": -2.5}, "H 1s": {"electrons_per_atom": 0.6, "centre_eV": -6.55, "lower_mark_eV": -10.1, "upper_mark_eV": -3.2}, "Zn 3d": {"electrons_per_atom": 9.9, "centre_eV": -5.63, "lower_mark_eV": -7.3, "upper_mark_eV": -3.5}, "C 2p": {"electrons_per_atom": 2.7, "centre_eV": -5.22, "lower_mark_eV": -9.4, "upper_mark_eV": -1.1}, "P 3p": {"electrons_per_atom": 1.4, "centre_eV": -7.03, "lower_mark_eV": -9.1, "upper_mark_eV": -4.4}, "O 2p": {"electrons_per_atom": 5.0, "centre_eV": -4.46, "lower_mark_eV": -8.2, "upper_mark_eV": -2.2}}, "shares_within_0.3_eV_of_the_valence_band_top_percent": {"C 2p": 79, "N 2p": 16, "H 1s": 3, "O 2p": 1, "the rest": 1}, "shares_within_0.3_eV_of_the_conduction_band_bottom_percent": {"C 2p": 87, "H 1s": 2, "N 2p": 2, "O 2p": 1, "the rest": 8}, "shares_of_the_highest_filled_state_percent": {"C 2p": 78, "N 2p": 18, "H 1s": 3, "the rest": 1}, "shares_of_the_lowest_empty_state_percent": {"C 2p": 86, "N 2p": 3, "H 1s": 3, "O 2p": 1, "the rest": 8}}, "ground_state": {"method": "r²SCAN+rVV10", "program": "our DFT code", "energy_above_hull_meV_per_atom": 164, "magnetic_order": "none"}, "notes_on_the_results": {"notes": ["What a shell has below the lowest energy that is counted, as in the 2s bands of N, O and F, is left out, so its count can be short. That limit may run through a band here, so the marks and centres of N 2p and H 1s may depend on it."]}, "run_times": {"this_property": ["Our DFT code, r²SCAN+rVV10 single point with density of states (66 atoms, 45 k-points, 330-point k-mesh for the density of states): 3.3 min on 16 vCPUs (AMD EPYC)."]}}